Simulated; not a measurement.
{"series": "Ions by the loss of Cp from MgCpX, in the gas", "what_changes": "the ligand X", "about": "These values are gathered from the members' own records, and the series may have further members that aren't given here. A pair of members is compared in the methods that have both. The methods disagree on it if two put it in opposite orders, each by more than any stated margin, and it's otherwise too close to tell if one is within that margin. Signs are counted likewise. A percentage is null where the mean size is within the margin. Agreement between methods doesn't show that they're right.", "quantities": [{"quantity": "the threshold at 0 K of dissociative attachment, with the electron on what is lost, in eV", "methods_and_checks": ["A threshold is the least energy that an electron has to bring for the parts at rest, with no barrier or resonance calculated, and a negative one means that the step gives out energy. Single points in PySCF, in a triple-zeta basis with diffuse functions (quadruple zeta for CCSD(T)), on ωB97X-D3(BJ) structures, with a shared spin–orbit shift and, unless the value is vertical, zero-point energy. A member may never have been made. Each ion has the lowest form that any start reached. Other isomers weren't searched for, and may lie lower. Thresholds of attachment aren't checked against measurements."], "members": [{"member": "e⁻ + MgCp2 → MgCp + Cp⁻ (X = Cp)", "ωB97M-V": 1.74, "PBE0-D3(BJ)": 1.59, "r²SCAN-D4": 1.62, "B2GP-PLYP-D3(BJ)": 1.64, "CCSD(T)": 1.71}, {"member": "e⁻ + MgCpH → MgH + Cp⁻ (X = H)", "ωB97M-V": 1.93, "PBE0-D3(BJ)": 1.8, "r²SCAN-D4": 1.82, "B2GP-PLYP-D3(BJ)": 1.86, "CCSD(T)": 1.93}, {"member": "e⁻ + MgCp(iPr) → Mg(iPr) + Cp⁻ (X = iPr, isopropyl)", "ωB97M-V": 1.81, "PBE0-D3(BJ)": 1.68, "r²SCAN-D4": 1.72, "B2GP-PLYP-D3(BJ)": 1.74, "CCSD(T)": 1.87}, {"member": "e⁻ + MgCp(tBu) → Mg(tBu) + Cp⁻ (X = tBu, tert-butyl)", "ωB97M-V": 1.8, "PBE0-D3(BJ)": 1.67, "r²SCAN-D4": 1.7, "B2GP-PLYP-D3(BJ)": 1.73}, {"member": "e⁻ + MgCp(CF3) → Mg(CF3) + Cp⁻ (X = CF3, trifluoromethyl)", "ωB97M-V": 1.88, "PBE0-D3(BJ)": 1.77, "r²SCAN-D4": 1.79, "B2GP-PLYP-D3(BJ)": 1.8}, {"member": "e⁻ + MgCp(vinyl) → Mg(vinyl) + Cp⁻ (X = vinyl, vinyl)", "ωB97M-V": 1.9, "PBE0-D3(BJ)": 1.76, "r²SCAN-D4": 1.79, "B2GP-PLYP-D3(BJ)": 1.8, "CCSD(T)": 1.92}, {"member": "e⁻ + MgCpPh → MgPh + Cp⁻ (X = Ph)", "ωB97M-V": 1.87, "PBE0-D3(BJ)": 1.73, "r²SCAN-D4": 1.77, "B2GP-PLYP-D3(BJ)": 1.78}, {"member": "e⁻ + MgCp(SiH3) → Mg(SiH3) + Cp⁻ (X = SiH3, silyl)", "ωB97M-V": 1.89, "PBE0-D3(BJ)": 1.78, "r²SCAN-D4": 1.81, "B2GP-PLYP-D3(BJ)": 1.81, "CCSD(T)": 1.94}, {"member": "e⁻ + MgCp(SiMe3) → Mg(SiMe3) + Cp⁻ (X = SiMe3, trimethylsilyl)", "ωB97M-V": 1.89, "PBE0-D3(BJ)": 1.76, "r²SCAN-D4": 1.79, "B2GP-PLYP-D3(BJ)": 1.81}, {"member": "e⁻ + MgCpCl → MgCl + Cp⁻ (X = Cl)", "ωB97M-V": 1.85, "PBE0-D3(BJ)": 1.74, "r²SCAN-D4": 1.75, "B2GP-PLYP-D3(BJ)": 1.76, "CCSD(T)": 1.85}, {"member": "e⁻ + MgCpBr → MgBr + Cp⁻ (X = Br)", "ωB97M-V": 1.84, "PBE0-D3(BJ)": 1.73, "r²SCAN-D4": 1.74, "B2GP-PLYP-D3(BJ)": 1.74, "CCSD(T)": 1.85}, {"member": "e⁻ + MgCp(NCO) → Mg(NCO) + Cp⁻ (X = NCO, isocyanato)", "ωB97M-V": 1.87, "PBE0-D3(BJ)": 1.75, "r²SCAN-D4": 1.76, "B2GP-PLYP-D3(BJ)": 1.77, "CCSD(T)": 1.88}, {"member": "e⁻ + MgCp(NHMe) → Mg(NHMe) + Cp⁻ (X = NHMe, methylamido)", "ωB97M-V": 1.84, "PBE0-D3(BJ)": 1.7, "r²SCAN-D4": 1.71, "B2GP-PLYP-D3(BJ)": 1.73, "CCSD(T)": 1.83}, {"member": "e⁻ + MgCp(NHtBu) → Mg(NHtBu) + Cp⁻ (X = NHtBu, tert-butylamido)", "ωB97M-V": 1.89, "PBE0-D3(BJ)": 1.73, "r²SCAN-D4": 1.75, "B2GP-PLYP-D3(BJ)": 1.77}, {"member": "e⁻ + MgCp(NEt2) → Mg(NEt2) + Cp⁻ (X = NEt2, diethylamido)", "ωB97M-V": 1.93, "PBE0-D3(BJ)": 1.77, "r²SCAN-D4": 1.77, "B2GP-PLYP-D3(BJ)": 1.81}, {"member": "e⁻ + MgCp(OtBu) → Mg(OtBu) + Cp⁻ (X = OtBu, tert-butoxo)", "ωB97M-V": 1.81, "PBE0-D3(BJ)": 1.67, "r²SCAN-D4": 1.68, "B2GP-PLYP-D3(BJ)": 1.7}, {"member": "e⁻ + MgCp(OSiMe3) → Mg(OSiMe3) + Cp⁻ (X = OSiMe3, trimethylsiloxo)", "ωB97M-V": 1.83, "PBE0-D3(BJ)": 1.7, "r²SCAN-D4": 1.71, "B2GP-PLYP-D3(BJ)": 1.72}, {"member": "e⁻ + MgCp(SH) → Mg(SH) + Cp⁻ (X = SH, sulfanyl)", "ωB97M-V": 1.84, "PBE0-D3(BJ)": 1.72, "r²SCAN-D4": 1.74, "B2GP-PLYP-D3(BJ)": 1.74, "CCSD(T)": 1.86}, {"member": "e⁻ + MgCp(SMe) → Mg(SMe) + Cp⁻ (X = SMe, methanethiolato)", "ωB97M-V": 1.83, "PBE0-D3(BJ)": 1.7, "r²SCAN-D4": 1.73, "B2GP-PLYP-D3(BJ)": 1.73, "CCSD(T)": 1.84}], "agreement": {"margin": 0.05, "all methods": {"on_each_member's_sign": {"agree": 19, "disagree": 0}, "on_each_pair's_order": {"agree": 52, "disagree": 0, "too_close_to_tell": 119}}, "PBE0-D3(BJ) against ωB97M-V": {"on_each_member's_sign": {"agree": 19, "disagree": 0}, "on_each_pair's_order": {"agree": 60, "disagree": 0, "too_close_to_tell": 111}, "mean_difference": -0.131, "mean_absolute_difference_as_percent_of_the_mean_size": 7.1, "mean_absolute_difference_in_changes_between_members_as_percent_of_their_mean_size": 33.0}, "r²SCAN-D4 against ωB97M-V": {"on_each_member's_sign": {"agree": 19, "disagree": 0}, "on_each_pair's_order": {"agree": 56, "disagree": 0, "too_close_to_tell": 115}, "mean_difference": -0.11, "mean_absolute_difference_as_percent_of_the_mean_size": 5.9, "mean_absolute_difference_in_changes_between_members_as_percent_of_their_mean_size": 39.5}, "B2GP-PLYP-D3(BJ) against ωB97M-V": {"on_each_member's_sign": {"agree": 19, "disagree": 0}, "on_each_pair's_order": {"agree": 61, "disagree": 0, "too_close_to_tell": 110}, "mean_difference": -0.0947, "mean_absolute_difference_as_percent_of_the_mean_size": 5.1, "mean_absolute_difference_in_changes_between_members_as_percent_of_their_mean_size": 34.5}, "CCSD(T) against ωB97M-V": {"on_each_member's_sign": {"agree": 11, "disagree": 0}, "on_each_pair's_order": {"agree": 22, "disagree": 0, "too_close_to_tell": 33}, "mean_difference": 0.0127, "mean_absolute_difference_as_percent_of_the_mean_size": 1.1, "mean_absolute_difference_in_changes_between_members_as_percent_of_their_mean_size": 50.6}}}, {"quantity": "the threshold at 0 K of dissociative ionisation, in eV", "methods_and_checks": ["A threshold is the least energy that an electron has to bring for the parts at rest, with no barrier or resonance calculated, and a negative one means that the step gives out energy. Single points in PySCF, in a triple-zeta basis with diffuse functions (quadruple zeta for CCSD(T)), on ωB97X-D3(BJ) structures, with a shared spin–orbit shift and, unless the value is vertical, zero-point energy. A member may never have been made. Each ion has the lowest form that any start reached. Other isomers weren't searched for, and may lie lower. The check that follows covers only the members that are marked as within it. On 16 measured thresholds of dissociative ionisation (of halomethanes, three hydrides and three carbonyls), ωB97M-V is off by a mean of 0.25 eV (2.1%), which passes the limit of 3% that was set beforehand, as do its trends."], "members": [{"member": "e⁻ + MgCp2 → MgCp⁺ + Cp + 2 e⁻ (X = Cp)", "ωB97M-V": 9.96, "PBE0-D3(BJ)": 9.95, "r²SCAN-D4": 9.93, "B2GP-PLYP-D3(BJ)": 10.06, "CCSD(T)": 10.1}, {"member": "e⁻ + MgCpH → MgH⁺ + Cp + 2 e⁻ (X = H)", "ωB97M-V": 10.56, "PBE0-D3(BJ)": 10.6, "r²SCAN-D4": 10.59, "B2GP-PLYP-D3(BJ)": 10.66, "CCSD(T)": 10.66}, {"member": "e⁻ + MgCp(iPr) → Mg(iPr)⁺ + Cp + 2 e⁻ (X = iPr, isopropyl)", "ωB97M-V": 9.86, "PBE0-D3(BJ)": 9.79, "r²SCAN-D4": 9.8, "B2GP-PLYP-D3(BJ)": 9.83, "CCSD(T)": 9.94}, {"member": "e⁻ + MgCp(tBu) → Mg(tBu)⁺ + Cp + 2 e⁻ (X = tBu, tert-butyl)", "ωB97M-V": 9.78, "PBE0-D3(BJ)": 9.68, "r²SCAN-D4": 9.68, "B2GP-PLYP-D3(BJ)": 9.73}, {"member": "e⁻ + MgCp(CF3) → Mg(CF3)⁺ + Cp + 2 e⁻ (X = CF3, trifluoromethyl)", "ωB97M-V": 11.13, "PBE0-D3(BJ)": 11.06, "r²SCAN-D4": 11.04, "B2GP-PLYP-D3(BJ)": 11.2}, {"member": "e⁻ + MgCp(vinyl) → Mg(vinyl)⁺ + Cp + 2 e⁻ (X = vinyl, vinyl)", "ωB97M-V": 10.29, "PBE0-D3(BJ)": 10.27, "r²SCAN-D4": 10.27, "B2GP-PLYP-D3(BJ)": 10.33, "CCSD(T)": 10.42}, {"member": "e⁻ + MgCpPh → MgPh⁺ + Cp + 2 e⁻ (X = Ph)", "ωB97M-V": 10.18, "PBE0-D3(BJ)": 10.13, "r²SCAN-D4": 10.13, "B2GP-PLYP-D3(BJ)": 10.18}, {"member": "e⁻ + MgCp(SiH3) → Mg(SiH3)⁺ + Cp + 2 e⁻ (X = SiH3, silyl)", "ωB97M-V": 10.04, "PBE0-D3(BJ)": 10.07, "r²SCAN-D4": 10.11, "B2GP-PLYP-D3(BJ)": 10.08, "CCSD(T)": 10.2}, {"member": "e⁻ + MgCp(SiMe3) → Mg(SiMe3)⁺ + Cp + 2 e⁻ (X = SiMe3, trimethylsilyl)", "ωB97M-V": 9.3, "PBE0-D3(BJ)": 9.29, "r²SCAN-D4": 9.34, "B2GP-PLYP-D3(BJ)": 9.36}, {"member": "e⁻ + MgCpCl → MgCl⁺ + Cp + 2 e⁻ (X = Cl)", "ωB97M-V": 11.26, "PBE0-D3(BJ)": 11.29, "r²SCAN-D4": 11.23, "B2GP-PLYP-D3(BJ)": 11.35, "CCSD(T)": 11.36}, {"member": "e⁻ + MgCpBr → MgBr⁺ + Cp + 2 e⁻ (X = Br)", "ωB97M-V": 11.16, "PBE0-D3(BJ)": 11.17, "r²SCAN-D4": 11.12, "B2GP-PLYP-D3(BJ)": 11.22, "CCSD(T)": 11.27}, {"member": "e⁻ + MgCp(NCO) → Mg(NCO)⁺ + Cp + 2 e⁻ (X = NCO, isocyanato)", "ωB97M-V": 11.33, "PBE0-D3(BJ)": 11.37, "r²SCAN-D4": 11.28, "B2GP-PLYP-D3(BJ)": 11.43, "CCSD(T)": 11.46}, {"member": "e⁻ + MgCp(NHMe) → Mg(NHMe)⁺ + Cp + 2 e⁻ (X = NHMe, methylamido)", "ωB97M-V": 10.54, "PBE0-D3(BJ)": 10.55, "r²SCAN-D4": 10.51, "B2GP-PLYP-D3(BJ)": 10.59, "CCSD(T)": 10.65}, {"member": "e⁻ + MgCp(NHtBu) → Mg(NHtBu)⁺ (rearranged) + Cp + 2 e⁻ (X = NHtBu, tert-butylamido)", "note": "Mg(NHtBu)⁺ has 1 new Mg–C contact at a bonding distance (2.32 Å). So this value isn't comparable with an intact ion's.", "ωB97M-V": 10.18, "PBE0-D3(BJ)": 10.14, "r²SCAN-D4": 10.08, "B2GP-PLYP-D3(BJ)": 10.24}, {"member": "e⁻ + MgCp(NEt2) → Mg(NEt2)⁺ (rearranged) + Cp + 2 e⁻ (X = NEt2, diethylamido)", "note": "Mg(NEt2)⁺ has 1 new Mg–C contact at a bonding distance (2.39 Å). So this value isn't comparable with an intact ion's.", "ωB97M-V": 10.17, "PBE0-D3(BJ)": 10.13, "r²SCAN-D4": 10.08, "B2GP-PLYP-D3(BJ)": 10.22}, {"member": "e⁻ + MgCp(OtBu) → Mg(OtBu)⁺ (rearranged) + Cp + 2 e⁻ (X = OtBu, tert-butoxo)", "note": "Mg(OtBu)⁺ has 1 new Mg–C contact at a bonding distance (2.29 Å). So this value isn't comparable with an intact ion's.", "ωB97M-V": 10.57, "PBE0-D3(BJ)": 10.52, "r²SCAN-D4": 10.46, "B2GP-PLYP-D3(BJ)": 10.66}, {"member": "e⁻ + MgCp(OSiMe3) → Mg(OSiMe3)⁺ (rearranged) + Cp + 2 e⁻ (X = OSiMe3, trimethylsiloxo)", "note": "Mg(OSiMe3)⁺ has 1 new Mg–C contact at a bonding distance (2.19 Å) and 1 new Mg–Si contact at a bonding distance (2.57 Å). So this value isn't comparable with an intact ion's.", "ωB97M-V": 10.55, "PBE0-D3(BJ)": 10.51, "r²SCAN-D4": 10.44, "B2GP-PLYP-D3(BJ)": 10.65}, {"member": "e⁻ + MgCp(SH) → Mg(SH)⁺ + Cp + 2 e⁻ (X = SH, sulfanyl)", "ωB97M-V": 10.8, "PBE0-D3(BJ)": 10.82, "r²SCAN-D4": 10.8, "B2GP-PLYP-D3(BJ)": 10.86, "CCSD(T)": 10.94}, {"member": "e⁻ + MgCp(SMe) → Mg(SMe)⁺ + Cp + 2 e⁻ (X = SMe, methanethiolato)", "ωB97M-V": 10.58, "PBE0-D3(BJ)": 10.55, "r²SCAN-D4": 10.54, "B2GP-PLYP-D3(BJ)": 10.6, "CCSD(T)": 10.7}], "agreement": {"margin": 0.05, "all methods": {"on_each_member's_sign": {"agree": 19, "disagree": 0}, "on_each_pair's_order": {"agree": 152, "disagree": 2, "too_close_to_tell": 17}}, "PBE0-D3(BJ) against ωB97M-V": {"on_each_member's_sign": {"agree": 19, "disagree": 0}, "on_each_pair's_order": {"agree": 157, "disagree": 0, "too_close_to_tell": 14}, "mean_difference": -0.0184, "mean_absolute_difference_as_percent_of_the_mean_size": 0.4, "mean_absolute_difference_in_changes_between_members_as_percent_of_their_mean_size": 7.6}, "r²SCAN-D4 against ωB97M-V": {"on_each_member's_sign": {"agree": 19, "disagree": 0}, "on_each_pair's_order": {"agree": 153, "disagree": 0, "too_close_to_tell": 18}, "mean_difference": -0.0426, "mean_absolute_difference_as_percent_of_the_mean_size": 0.5, "mean_absolute_difference_in_changes_between_members_as_percent_of_their_mean_size": 9.4}, "B2GP-PLYP-D3(BJ) against ωB97M-V": {"on_each_member's_sign": {"agree": 19, "disagree": 0}, "on_each_pair's_order": {"agree": 156, "disagree": 0, "too_close_to_tell": 15}, "mean_difference": 0.0532, "mean_absolute_difference_as_percent_of_the_mean_size": 0.6, "mean_absolute_difference_in_changes_between_members_as_percent_of_their_mean_size": 7.6}, "CCSD(T) against ωB97M-V": {"on_each_member's_sign": {"agree": 11, "disagree": 0}, "on_each_pair's_order": {"agree": 52, "disagree": 0, "too_close_to_tell": 3}, "mean_difference": 0.12, "mean_absolute_difference_as_percent_of_the_mean_size": 1.1, "mean_absolute_difference_in_changes_between_members_as_percent_of_their_mean_size": 4.4}}}, {"quantity": "the threshold at 0 K of dissociative attachment, with the electron on what remains, in eV", "methods_and_checks": ["A threshold is the least energy that an electron has to bring for the parts at rest, with no barrier or resonance calculated, and a negative one means that the step gives out energy. Single points in PySCF, in a triple-zeta basis with diffuse functions (quadruple zeta for CCSD(T)), on ωB97X-D3(BJ) structures, with a shared spin–orbit shift and, unless the value is vertical, zero-point energy. A member may never have been made. Each ion has the lowest form that any start reached. Other isomers weren't searched for, and may lie lower. Thresholds of attachment aren't checked against measurements."], "members": [{"member": "e⁻ + MgCp2 → MgCp⁻ + Cp (X = Cp)", "ωB97M-V": 2.48, "PBE0-D3(BJ)": 2.42, "r²SCAN-D4": 2.58, "B2GP-PLYP-D3(BJ)": 2.55, "CCSD(T)": 2.58}, {"member": "e⁻ + MgCpH → MgH⁻ + Cp (X = H)", "ωB97M-V": 2.87, "PBE0-D3(BJ)": 2.75, "r²SCAN-D4": 2.79, "B2GP-PLYP-D3(BJ)": 2.99, "CCSD(T)": 2.88}, {"member": "e⁻ + MgCp(iPr) → Mg(iPr)⁻ + Cp (X = iPr, isopropyl)", "ωB97M-V": 2.69, "PBE0-D3(BJ)": 2.58, "r²SCAN-D4": 2.61, "B2GP-PLYP-D3(BJ)": 2.76, "CCSD(T)": 2.7}, {"member": "e⁻ + MgCp(tBu) → Mg(tBu)⁻ + Cp (X = tBu, tert-butyl)", "ωB97M-V": 2.59, "PBE0-D3(BJ)": 2.48, "r²SCAN-D4": 2.5, "B2GP-PLYP-D3(BJ)": 2.66}, {"member": "e⁻ + MgCp(CF3) → Mg(CF3)⁻ + Cp (X = CF3, trifluoromethyl)", "ωB97M-V": 2.06, "PBE0-D3(BJ)": 2.02, "r²SCAN-D4": 2.07, "B2GP-PLYP-D3(BJ)": 2.15}, {"member": "e⁻ + MgCp(vinyl) → Mg(vinyl)⁻ + Cp (X = vinyl, vinyl)", "ωB97M-V": 2.67, "PBE0-D3(BJ)": 2.57, "r²SCAN-D4": 2.62, "B2GP-PLYP-D3(BJ)": 2.74, "CCSD(T)": 2.69}, {"member": "e⁻ + MgCpPh → MgPh⁻ + Cp (X = Ph)", "ωB97M-V": 2.48, "PBE0-D3(BJ)": 2.38, "r²SCAN-D4": 2.44, "B2GP-PLYP-D3(BJ)": 2.55}, {"member": "e⁻ + MgCp(SiH3) → Mg(SiH3)⁻ + Cp (X = SiH3, silyl)", "ωB97M-V": 2.38, "PBE0-D3(BJ)": 2.32, "r²SCAN-D4": 2.38, "B2GP-PLYP-D3(BJ)": 2.51, "CCSD(T)": 2.44}, {"member": "e⁻ + MgCp(SiMe3) → Mg(SiMe3)⁻ + Cp (X = SiMe3, trimethylsilyl)", "ωB97M-V": 2.71, "PBE0-D3(BJ)": 2.63, "r²SCAN-D4": 2.67, "B2GP-PLYP-D3(BJ)": 2.79}, {"member": "e⁻ + MgCpCl → MgCl⁻ + Cp (X = Cl)", "ωB97M-V": 2.01, "PBE0-D3(BJ)": 1.96, "r²SCAN-D4": 2.05, "B2GP-PLYP-D3(BJ)": 2.12, "CCSD(T)": 2.08}, {"member": "e⁻ + MgCpBr → MgBr⁻ + Cp (X = Br)", "ωB97M-V": 1.92, "PBE0-D3(BJ)": 1.88, "r²SCAN-D4": 1.97, "B2GP-PLYP-D3(BJ)": 2.03, "CCSD(T)": 1.99}, {"member": "e⁻ + MgCp(NCO) → Mg(NCO)⁻ + Cp (X = NCO, isocyanato)", "ωB97M-V": 1.97, "PBE0-D3(BJ)": 1.91, "r²SCAN-D4": 2.0, "B2GP-PLYP-D3(BJ)": 2.06, "CCSD(T)": 2.0}, {"member": "e⁻ + MgCp(NHMe) → Mg(NHMe)⁻ + Cp (X = NHMe, methylamido)", "ωB97M-V": 2.51, "PBE0-D3(BJ)": 2.4, "r²SCAN-D4": 2.44, "B2GP-PLYP-D3(BJ)": 2.59, "CCSD(T)": 2.53}, {"member": "e⁻ + MgCp(NHtBu) → Mg(NHtBu)⁻ + Cp (X = NHtBu, tert-butylamido)", "ωB97M-V": 2.53, "PBE0-D3(BJ)": 2.42, "r²SCAN-D4": 2.46, "B2GP-PLYP-D3(BJ)": 2.6}, {"member": "e⁻ + MgCp(NEt2) → Mg(NEt2)⁻ + Cp (X = NEt2, diethylamido)", "ωB97M-V": 2.6, "PBE0-D3(BJ)": 2.5, "r²SCAN-D4": 2.54, "B2GP-PLYP-D3(BJ)": 2.68}, {"member": "e⁻ + MgCp(OtBu) → Mg(OtBu)⁻ + Cp (X = OtBu, tert-butoxo)", "ωB97M-V": 2.27, "PBE0-D3(BJ)": 2.18, "r²SCAN-D4": 2.22, "B2GP-PLYP-D3(BJ)": 2.38}, {"member": "e⁻ + MgCp(OSiMe3) → Mg(OSiMe3)⁻ + Cp (X = OSiMe3, trimethylsiloxo)", "ωB97M-V": 2.14, "PBE0-D3(BJ)": 2.07, "r²SCAN-D4": 2.13, "B2GP-PLYP-D3(BJ)": 2.24}, {"member": "e⁻ + MgCp(SH) → Mg(SH)⁻ + Cp (X = SH, sulfanyl)", "ωB97M-V": 2.15, "PBE0-D3(BJ)": 2.09, "r²SCAN-D4": 2.17, "B2GP-PLYP-D3(BJ)": 2.24, "CCSD(T)": 2.2}, {"member": "e⁻ + MgCp(SMe) → Mg(SMe)⁻ + Cp (X = SMe, methanethiolato)", "ωB97M-V": 2.18, "PBE0-D3(BJ)": 2.11, "r²SCAN-D4": 2.19, "B2GP-PLYP-D3(BJ)": 2.26, "CCSD(T)": 2.22}], "agreement": {"margin": 0.05, "all methods": {"on_each_member's_sign": {"agree": 19, "disagree": 0}, "on_each_pair's_order": {"agree": 145, "disagree": 1, "too_close_to_tell": 25}}, "PBE0-D3(BJ) against ωB97M-V": {"on_each_member's_sign": {"agree": 19, "disagree": 0}, "on_each_pair's_order": {"agree": 154, "disagree": 0, "too_close_to_tell": 17}, "mean_difference": -0.0811, "mean_absolute_difference_as_percent_of_the_mean_size": 3.4, "mean_absolute_difference_in_changes_between_members_as_percent_of_their_mean_size": 9.1}, "r²SCAN-D4 against ωB97M-V": {"on_each_member's_sign": {"agree": 19, "disagree": 0}, "on_each_pair's_order": {"agree": 148, "disagree": 1, "too_close_to_tell": 22}, "mean_difference": -0.02, "mean_absolute_difference_as_percent_of_the_mean_size": 2.0, "mean_absolute_difference_in_changes_between_members_as_percent_of_their_mean_size": 18.3}, "B2GP-PLYP-D3(BJ) against ωB97M-V": {"on_each_member's_sign": {"agree": 19, "disagree": 0}, "on_each_pair's_order": {"agree": 153, "disagree": 0, "too_close_to_tell": 18}, "mean_difference": 0.0889, "mean_absolute_difference_as_percent_of_the_mean_size": 3.7, "mean_absolute_difference_in_changes_between_members_as_percent_of_their_mean_size": 6.4}, "CCSD(T) against ωB97M-V": {"on_each_member's_sign": {"agree": 11, "disagree": 0}, "on_each_pair's_order": {"agree": 50, "disagree": 0, "too_close_to_tell": 5}, "mean_difference": 0.0436, "mean_absolute_difference_as_percent_of_the_mean_size": 1.9, "mean_absolute_difference_in_changes_between_members_as_percent_of_their_mean_size": 8.8}}}]}